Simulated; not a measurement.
{"material": "amorphous LaAlO₃", "defect": "C in place of Al", "method": "These results are calculated by density functional theory, in the hybrid HSE06 unless a key names another functional. The film is modelled by 6 periodic cells, with no surface, which were chosen from 8 for a low energy and a wide gap. First the learned potential PET-MAD-S 1.6 quenched them from the melt at about 60 K/ps, with springs to keep hot anions from pairing. r²SCAN then aged each by keeping whichever of over 100 local disturbances lowered it, and r²SCAN+rVV10 relaxed it to zero stress. Plain r²SCAN then relaxed its atoms once more. Each site is a random Al atom of a cell. The film only relaxes about the defect, and isn't melted or annealed with it, so an impurity that was there during growth may be bonded otherwise. Our plane-wave PAW DFT code relaxed each charge at fixed volume and spin, first in r²SCAN (500 eV) from distorted starts and from the neighbouring charges' structures, and then in HSE06 (450 eV) from the best of those, at the k-point (¼, ¼, ¼), with Γ too for the band edges. Spin–orbit coupling and zero-point motion are left out. Charged cells have Kumagai and Oba's correction, and vertical levels that of Gake et al., both in our own code, with the film's dielectric constants from perturbation theory in r²SCAN, at Γ in one to three of its cells.", "known_error": "In our tests, mostly on vacancies, H and main-group guests in oxides and nitrides, a site's thermodynamic level in HSE06 moved by 0.05 eV in VASP at the same structures (root mean square), by 0.2 in a cell four times as large, and by 0.2 with 60% more starts, which moved a mean of six sites by 0.1. Most hardly moved, and a few by 1 eV or more. Those starts moved HSE06's vertical levels by 0.4 eV, and formation energies in both HSE06 and r²SCAN by 0.2, apart from two sites in Si₃N₄. Where we compared them, HSE06's gaps of such cells lay from about 1.5 eV under measured ones (SiO₂ and AlN) to about 1 over (Nb₂O₅), so whether a level near an edge is in a real film's gap isn't settled.", "check_against_measurements": "In HSE06, eleven vertical levels in amorphous oxides were 0.9 eV from measured absorption, photoemission and detrapping energies (root mean square), which misses our bar of 0.6, though an absorption also has the attraction that these leave out. The error in a change was 1.2 eV, against 2.1 for predicting none. HSE06's thermodynamic levels in two silicate glasses failed against redox potentials in melts: under 80% of pairs were in order, and changes were worse than predicting none. A melt compensates each charge and these cells don't, and the errors follow the defect's charge, by about 1 eV for each unit.", "definitions": "A level is the Fermi level at which two relaxed charges are equal in energy, whatever barrier lies between them. A vertical level keeps the atoms of its first charge, and has no attraction between electron and hole. Each method's edges are its own highest filled and lowest empty levels of the same cell with nothing added. They can be tail states, and they and the film's own traps can lie on the miscoordinated atoms that a fast quench leaves. U is the level at which a charge gains an electron less that at which it loses one. It is given only at sites where every carrier is on or beside the defect, and the spin on the C changes in both steps with no bond between anions made or broken, so its mean needn't be the difference of the mean levels. A carrier counts as spread if under about half of it lies in a sphere of 15 atoms' volume. So small a cell can't hold a shallow, hydrogen-like state. A state with no unpaired electron is spin-restricted. Each method has its own state of each charge, which is the lowest that it found, except that one with a spread carrier has to be 0.7 eV lower to count, and one with a carrier trapped elsewhere 0.5 eV. Charges that weren't tried can be lower, as the film itself can trap further carriers. A bond is any contact within 0.45 Å of the covalent radii's sum that no third atom bridges at over 80°. Formation energies have the Fermi level at the method's own valence edge, and exchange atoms with graphite and fcc Al. They leave out what the glass itself gained, where undoing the defect shows a gain. If the C held all the change, its formal valence would be the charge plus 3.", "charges_tried": ["+1", "0", "−1"], "sites": 6, "levels": [{"charges": "+1/0", "above_valence_edge_in_hse06_ev": {"mean": 4.58, "standard_deviation": 0.23, "sites": 6}, "below_conduction_edge_in_hse06_ev": {"mean": 0.69, "standard_deviation": 0.27, "sites": 6}, "above_valence_edge_by_site_in_hse06_ev": [4.88, 4.34, 4.73, 4.42, 4.75, 4.37], "above_valence_edge_in_r2scan_ev": {"mean": 3.7, "standard_deviation": 0.2, "sites": 6}}, {"charges": "0/−1", "above_valence_edge_in_hse06_ev": {"mean": 3.28, "standard_deviation": 0.35, "sites": 6}, "below_conduction_edge_in_hse06_ev": {"mean": 1.98, "standard_deviation": 0.33, "sites": 6}, "above_valence_edge_by_site_in_hse06_ev": [3.69, 2.98, 3.2, 3.72, 3.17, 2.93], "above_valence_edge_in_r2scan_ev": {"mean": 2.53, "standard_deviation": 0.33, "sites": 6}}, {"charges": "+1/−1", "above_valence_edge_in_hse06_ev": {"mean": 3.93, "standard_deviation": 0.25, "sites": 6}, "below_conduction_edge_in_hse06_ev": {"mean": 1.33, "standard_deviation": 0.25, "sites": 6}, "above_valence_edge_by_site_in_hse06_ev": [4.29, 3.66, 3.96, 4.07, 3.96, 3.65], "above_valence_edge_in_r2scan_ev": {"mean": 3.11, "standard_deviation": 0.21, "sites": 6}}], "vertical_levels": [{"from_charge": "0", "to_charge": "+1", "above_valence_edge_in_hse06_ev": {"mean": 2.01, "standard_deviation": 0.25, "sites": 6}, "below_conduction_edge_in_hse06_ev": {"mean": 3.26, "standard_deviation": 0.26, "sites": 6}, "above_valence_edge_by_site_in_hse06_ev": [2.32, 1.87, 2.14, 1.91, 2.17, 1.64]}, {"from_charge": "0", "to_charge": "−1", "above_valence_edge_in_hse06_ev": {"mean": 5.75, "standard_deviation": 0.04, "sites": 2}, "below_conduction_edge_in_hse06_ev": {"mean": -0.42, "standard_deviation": 0.02, "sites": 2}, "above_valence_edge_by_site_in_hse06_ev": [null, 5.73, null, 5.78, null, null], "notes_on_hse06": ["At 4 of the 6 sites there is no value, as a carrier lay away from the defect, the orbital nearest the gap wasn't the defect's, the changed state wasn't found on it, or a calculation failed. The mean leaves such sites out.", "At 2 of the 6 sites it lies within the conduction band."]}, {"from_charge": "−1", "to_charge": "0", "above_valence_edge_in_hse06_ev": {"mean": 0.34, "standard_deviation": 0.3, "sites": 6}, "below_conduction_edge_in_hse06_ev": {"mean": 4.92, "standard_deviation": 0.28, "sites": 6}, "above_valence_edge_by_site_in_hse06_ev": [0.49, 0.14, 0.1, 0.89, 0.18, 0.26]}], "u_by_charge_in_hse06_ev": {"0": {"mean": -1.3, "standard_deviation": 0.33, "sites": 6}}, "states_in_hse06": [{"charge": "+1", "sites_where_it_is_the_lowest_of_the_charges_tried_somewhere_in_the_gap": 6, "sites_by_unpaired_electrons": {"0": 6}, "bonds_of_the_added_C": {"O": {"mean_number": 3.2, "mean_length_angstrom": 1.31}}, "formation_energy_in_r2scan_ev": {"mean": 3.45, "standard_deviation": 0.58, "sites": 6}}, {"charge": "0", "sites_by_where_its_carriers_lie": {"on or beside the defect": 6}, "sites_where_it_is_the_lowest_of_the_charges_tried_somewhere_in_the_gap": 0, "sites_by_unpaired_electrons": {"1": 6}, "sites_by_element_with_most_spin": {"C": 6}, "spin_on_the_added_C_where_the_state_has_unpaired_electrons": {"mean": 0.57, "standard_deviation": 0.03, "sites": 6}, "bonds_of_the_added_C": {"O": {"mean_number": 3.0, "mean_length_angstrom": 1.36}}, "formation_energy_in_r2scan_ev": {"mean": 7.15, "standard_deviation": 0.52, "sites": 6}}, {"charge": "−1", "sites_by_where_its_carriers_lie": {"on or beside the defect": 6}, "sites_where_it_is_the_lowest_of_the_charges_tried_somewhere_in_the_gap": 6, "sites_by_unpaired_electrons": {"0": 6}, "bonds_of_the_added_C": {"O": {"mean_number": 2.0, "mean_length_angstrom": 1.29}, "Al": {"mean_number": 0.5, "mean_length_angstrom": 2.08}, "La": {"mean_number": 0.5, "mean_length_angstrom": 2.95}}, "formation_energy_in_r2scan_ev": {"mean": 9.68, "standard_deviation": 0.78, "sites": 6}}], "film": {"cells": 6, "atoms_in_a_cell": {"Al": 21, "La": 21, "O": 63}, "atoms_of_all_its_cells_by_number_of_bonds_in_r2scan": {"Al": {"4": 109, "5": 17}, "La": {"5": 3, "6": 33, "7": 62, "8": 23, "9": 5}, "O": {"3": 127, "4": 239, "5": 12}}, "density_in_r2scan_rvv10_g_per_cm3": 4.96, "static_dielectric_constant_in_r2scan": 16.1, "electronic_dielectric_constant_in_r2scan": 3.51, "gap_in_hse06_ev": 5.27, "gap_in_r2scan_ev": 4.18, "cells_found_to_trap_one_hole_stably_with_nothing_added_in_hse06": "6 of 6", "level_of_that_hole_above_valence_edge_in_hse06_ev": {"mean": 0.91, "standard_deviation": 0.12, "sites": 6}, "cells_found_to_trap_one_electron_stably_with_nothing_added_in_hse06": "6 of 6", "level_of_that_electron_above_valence_edge_in_hse06_ev": {"mean": 4.81, "standard_deviation": 0.15, "sites": 6}}, "run_times": ["a batch of r²SCAN relaxations in our DFT code, 99 runs (105 atoms): 17 to 1,053 s each on 16 vCPUs (AMD EPYC, Intel Xeon).", "a batch of r²SCAN single points in our DFT code, 6 runs (105 atoms): 11 to 14 s each on 16 vCPUs (AMD EPYC).", "a batch of HSE06 relaxations in our DFT code, 31 runs (105 atoms): 101 to 814 s each on 16 vCPUs (AMD EPYC).", "a batch of HSE06 single points in our DFT code, 12 runs (105 atoms): 31 to 5,292 s each on 16 vCPUs (AMD EPYC)."]}